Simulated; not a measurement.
{"formula": "CaAgBiF6", "space_group": "P4_2nm", "property": "Bader charges", "method": {"name": "r²SCAN, with Bader's analysis of the density", "program": "our DFT code", "known_error": "In our tests on over 100 crystals, our DFT code's and VASP's mean charges of an element differed by 0.01 e in the median, and by about 0.3 e at most, in perchlorates, where our DFT code's match a calculation with all the electrons."}, "notes": ["A Bader charge is not an oxidation state: in a salt it's usually smaller, and in an alloy it also counts how the atoms share the space.", "Our own script averages the atoms' charges, and gives any maximum of the density on a bond between two like atoms of a non-metal or metalloid to those atoms.", "The values leave out spin–orbit coupling.", "The remaining notes are on the crystal's structure and ground state.", "r²SCAN puts Cu's and Ag's filled d levels too high, so such a compound's gap is typically 1 to 2 eV too narrow, and can close.", "With spin–orbit coupling a gap in r²SCAN is usually too narrow, so it needn't be nearer the real one than the gap without."], "values": {"mean_charges_e": {"Ag": 0.8, "Ca": 1.69, "Bi": 2.26, "F": -0.79}, "mean_basin_volumes_Å3": {"Ag": 21.1, "Ca": 12.1, "Bi": 18.1, "F": 17.4}}, "structure": {"cell": {"a": 5.298, "c": 11.082}, "sites": [["Ag", "2a", 0, 0, 0], ["Ca", "2a", 0, 0, 0.3338], ["Bi", "2a", 0, 0, 0.6653], ["F", "4c", 0.1846, 0.1846, 0.4969], ["F", "4c", 0.1998, 0.1998, 0.1816], ["F", "4c", 0.1999, 0.1999, 0.8156]], "relaxed_in": "r²SCAN", "starting_structure": "a calculated one from the Alexandria database"}, "ground_state": {"method": "r²SCAN", "program": "our DFT code", "energy_above_hull_meV_per_atom": 88, "magnetic_order": "none"}, "run_times": {"this_property": ["Our DFT code, r²SCAN single point with Bader charges (18 atoms, 128 k-points): 23 s on 4 vCPUs (AMD EPYC)."]}}